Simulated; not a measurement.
{"formula": "Rb2OsCl5F", "space_group": "I4mm", "property": "refractive index and optical absorption", "method": {"name": "r²SCAN+rVV10 by independent particles, moved to HSE06's gap, without excitons, local fields, phonons or spin–orbit coupling", "program": "dft", "known_error": "In our test on PbTe, whose gap spin–orbit coupling nearly closes, this method falsely made it a solar cell of 28% efficiency."}, "notes": ["Spin–orbit coupling, which is left out, may change the gap and this spectrum.", "The onsets share the error of HSE06's gap. In our one test on a magnet of a 4d or 5d metal HSE06's gap was about 2 eV wider than the measured one, and in 44 magnetic insulators of 3d metals it missed by 0.7 eV on average.", "The remaining notes are on the crystal's structure and ground state.", "Without a U, the gap in r²SCAN+rVV10 of a compound with moments on an open d shell can be several times too narrow.", "With spin–orbit coupling a gap in r²SCAN+rVV10 is usually too narrow, so it needn't be nearer the real one than the gap without.", "The magnetic orders were compared without spin–orbit coupling, which is strong on Os, and can change which is lowest.", "r²SCAN+rVV10 can choose the wrong magnetic order, or give one to a crystal that really has none."], "caution": "Some of these results are doubtful; see the notes after them.", "values": {"refractive_index_at_long_wavelengths": 1.82, "electronic_permittivity": 3.3, "refractive_index_at_589_nm": 1.88, "refractive_index_at_589_nm_by_polarisation": {"across c": 1.88, "along c": 1.87}, "birefringence_at_long_wavelengths": 0.018, "birefringence_at_589_nm": 0.004, "abbe_number": null, "onset_of_direct_absorption_at_1_per_μm_eV": 3.0, "onset_above_band_gap_eV": 1.16, "onset_of_direct_absorption_at_10_per_μm_eV": 3.04, "direct_absorption_at_589_nm_per_μm": 0.031, "efficiency_of_an_ideal_solar_cell_0.5_μm_thick_by_direct_absorption_percent": 3.1}, "structure": {"cell": {"a": 7.049, "c": 9.303}, "sites": [["Rb", "4b", 0, 0.5, 0], ["Os", "2a", 0, 0, 0.246], ["Cl", "2a", 0, 0, 0.0001], ["Cl", "8c", 0.2363, 0.2363, 0.2504], ["F", "2a", 0, 0, 0.4521]], "relaxed_in": "r²SCAN+rVV10", "starting_structure": "a calculated one from the Alexandria database"}, "ground_state": {"method": "r²SCAN+rVV10", "program": "dft", "energy_above_hull_meV_per_atom": 7, "magnetic_order": "antiferromagnetic"}, "notes_on_the_results": {"notes": ["Spin–orbit coupling takes much of r²SCAN+rVV10's gap, so this spectrum, which lacks it, may be far from the real one.", "Every transition is moved up by 1.23 eV, which makes the least direct gap 1.88 eV, as in HSE06. The band gap in HSE06 is 1.84 eV, and without phonons nothing is absorbed between the two.", "The transition across r²SCAN+rVV10's least direct gap is forbidden or nearly so: its Kane energy 2|p|²/m is under 0.01 eV. No transition at that point up to 3.0 eV higher has a mean Kane energy of 1 eV.", "Direct absorption that is under 1 per μm, but can still matter in a thick piece, begins at the least direct gap of 1.88 eV.", "Some polarisation reaches 1 per μm at 2.58 eV, but from 2.62 to 2.98 eV none does, and only at 3.00 eV do they all. By axis, it is first reached at 2.99 eV across c and 2.58 eV along c. In between, the strongest absorption falls back to 0.01 per μm, at 2.94 eV.", "Up to 9 eV, the mean ε₂, smoothed by 0.1 eV, has 6 peaks, of which the lowest in energy and the most prominent are 1.2 at 3.1 eV, 2.1 at 4.7 eV, 2.7 at 6.7 eV and 2.6 at 8.6 eV.", "Light of 589 nm lies above the direct gap, so the index there is the real part of a complex one, which we haven't tested and which can change fast with the wavelength. The mean index rises by 0.0631 from 656 to 486 nm, for an Abbe number of 13.9, which doesn't count, since the crystal absorbs at or near those wavelengths.", "Sunlight (AM1.5G) offers 18.5 mA/cm² above the band gap of 1.84 eV, of which a film 500 nm thick on a mirror, with no reflection at its front, absorbs 2.3. With only the radiative loss of a perfect absorber with that gap, a film's efficiency would be 3.1%. That is as uncertain as the absorption near the edge.", "The shift exceeds the gap that it corrects, so the strength of the absorption near the edge is uncertain. Where that absorption is strong, the index is uncertain too, even at long wavelengths. In a magnet one shift for all transitions is crude, and those within an ion's own shell, which colour many such crystals, are missing. If p, d or f levels of Os form a band edge, spin–orbit coupling mixes them, which can brighten a weak or forbidden transition, though not one that parity forbids, and can shrink the spread between polarisations.", "A weaker band lies below the main absorption, and the onset at 1 per μm may be either's.", "The remaining notes are on the crystal's structure and ground state.", "By the formula's charges, its Os has four 5d electrons, and in an octahedron spin–orbit coupling usually leaves such an ion with no moment (J = 0). So the real crystal may well have no moments on Os, and no order of them. In our tests K₂OsBr₆ and Ba₂YIrO₆ kept their moments even with the coupling, though both are really non-magnetic (Warzanowski et al., doi:10.1103/PhysRevB.108.125120, 2023; and Hammerath et al., arXiv:1707.06027, 2017)."]}, "run_times": {"this_property": ["HSE06 single point with band energies (18 atoms, 3×3×3 k-mesh, bands at 5 k-points, spin-polarised): 29 s on 16 vCPUs (AMD EPYC).", "r²SCAN+rVV10 single point with independent-particle optics (18 atoms, 96 k-points, 48-point k-mesh for the optics, 170 bands, k·p interpolation between the k-points, spin-polarised): 64 s on 16 vCPUs (Intel Xeon).", "r²SCAN+rVV10 single point with independent-particle optics (18 atoms, 96 k-points, 1 k-point for the optics, 38 empty bands, spin-polarised): 37 s on 16 vCPUs (Intel Xeon).", "Together these used 35 vCPU-minutes."]}}